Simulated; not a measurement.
{"subject": "Diffusion of one Bi adatom at a B step (with a triangular microfacet) of Au(111)", "series": ["Adatoms at a B step (with a triangular microfacet) of Au(111), in which the adatom changes", "Bi adatoms at a B step (with a triangular microfacet) of metals' close-packed faces, in which the substrate's metal changes"], "substrate": "The cell has Au₉₆ and one adatom, in 11.60 × 13.60 Å at 90°, and is 25.6 Å high. It was cut from the fcc crystal (a = 4.101 Å in r²SCAN+rVV10), with close-packed rows along x, and its lowest 48 atoms are held. The slab is the vicinal (3 3 2) face, whose straight steps have no kinks and lie only five or six rows apart. The clean slab was relaxed in each semilocal method, also from one random shake, which found nothing lower by over 0.02 eV. No other reconstruction was tried, whatever the real face does.", "method": {"r²SCAN+rVV10": "Plane-wave PAW in the DFT code, with a cutoff of 450 eV (the middle of a smooth one), 3 × 3 k-points centred on Γ, Gaussian smearing of 0.15 eV extrapolated to zero, and a dipole correction. Spin is collinear, with a free moment. Each site and saddle is converged to 0.03 eV/Å on DFT's own forces, and each saddle's DFT curvature along its path is negative or nearly zero, unless a doubt says otherwise. Forces had an SCF tolerance of 1e-6 eV an atom, which is looser than the default. Each energy had the default, and the program's search for lower electronic states.", "PBEsol": "Converged in the same way at its own lattice constant (-0.4%), with a cutoff of 420 eV. r²SCAN+rVV10's points didn't give its barriers, so it had a search of its own, from those paths.", "RPBE": "Converged in the same way at its own lattice constant (+2.4%), with a cutoff of 420 eV. Its points began at r²SCAN+rVV10's, and it had no search of its own for other sites or paths.", "search": "The learned potential PET-MAD-S v1.6.0, corrected to this case's 44 r²SCAN+rVV10 points, proposed the structures. From 19 unlike places it found 6 sites and traced 4 paths between sites, and 2 exchanges with one surface atom, of which DFT followed the lowest if it came within about 0.6 eV of the hops. Every energy here is DFT's, but which sites a saddle joins, and the stability of each point in other directions, rest on that corrected potential.", "left_out": "The energies have no zero-point or thermal part, and no spin–orbit coupling. The cell is neutral, and the surface has no defects but those named."}, "known_errors": ["Against 5 measured barriers along steps, r²SCAN+rVV10's median error is 35% (0.27 eV), and against 10 measured Ehrlich–Schwoebel barriers it is 0.15 eV (120% of their mean size), with 0.68 eV the worst. PBEsol's are 39% and 136%, and RPBE's 30% and 98%. Always guessing the median measured value would err by 18% and 0.05 eV (44%), so both miss our marks. It was noticed afterwards that one measured descent probably counts from a trap at the step's brink. Counted so, r²SCAN+rVV10's median error falls to 0.10 eV (85%), which still misses. Real steps have kinks, at which descent can be easier. On flat faces, mostly of metals, r²SCAN+rVV10's barriers have a median error of 26% against 87 measurements, which misses our mark of 20%.", "Against 26 measured adsorption energies of metal atoms, nearly all on metals, r²SCAN+rVV10's median error is 26% (0.53 eV; always guessing the measured median gives 15%), and it binds too strongly in 21. That misses our mark of 10%.", "A harder search from other starts, begun on another potential, was made for 7 random cases of this sort (1 slower one had not ended, and may do worse). It changed none of 27 barriers by over 0.03 eV, and 1 more had a value in only one of the searches. Rearranged structures are only met by chance, and it met one over 0.1 eV below the usual search's lowest in none of those cases.", "In 4 random cases at steps, one more layer with a finer k-mesh and more vacuum changed barriers by a mean of 0.02 eV (4% of their mean size) and at most 0.05 eV, and adsorption energies by a mean of 0.01 eV (1% or less of their mean size) and at most 0.01 eV. It changed one case's Ehrlich–Schwoebel barriers by more, from +0.09 to -0.06 eV by a hop, and from -0.07 to -0.16 by exchange. Wider terraces weren't tried. "], "meanings": "An adsorption energy is from the clean slab and the free atom, and is negative where the atom binds. The terrace's hop runs along the step, between the first and second rows behind the edge's own. A barrier for descending counts from the lowest site at the brink, or from the terrace's if the brink has none. An Ehrlich–Schwoebel barrier is the descent's saddle less that of the terrace's hop. In an exchange the adatom takes the place of an atom of the edge, and pushes it out to the step's foot. Exchange on the terrace and along the foot isn't covered, though on some (100) faces it is the terrace's easier move.", "energies_eV": {"barrier for hopping on the terrace": {"PBEsol": 0.111, "RPBE": 0.086}, "barrier for hopping along the step's foot": {"r²SCAN+rVV10": 0.454, "PBEsol": 0.461, "RPBE": 0.352}, "barrier for descending by a hop": {"r²SCAN+rVV10": 0.633, "PBEsol": 0.673, "RPBE": 0.576}, "Ehrlich–Schwoebel barrier, by a hop": {"r²SCAN+rVV10": 0.385, "PBEsol": 0.398, "RPBE": 0.337}, "barrier for descending by exchange": {"r²SCAN+rVV10": 0.167, "PBEsol": 0.199, "RPBE": 0.186}, "Ehrlich–Schwoebel barrier, by exchange": {"r²SCAN+rVV10": -0.081, "PBEsol": -0.076, "RPBE": -0.053}, "energy at the step's foot, from the terrace": {"r²SCAN+rVV10": -0.548, "PBEsol": -0.583, "RPBE": -0.369}, "adsorption energy at the step's foot": {"r²SCAN+rVV10": -3.466, "PBEsol": -3.881, "RPBE": -2.672}}, "agreement_between_methods": ["The barrier for hopping along the step's foot spans 0.109 eV among these 3 methods, or 26% of their mean size.", "The adsorption energy at the step's foot spans 1.209 eV among these 3 methods, or 36% of their mean size.", "Of descent by a hop and descent by exchange, descent by exchange is lower in r²SCAN+rVV10, PBEsol and RPBE.", "They agree on the sign of each energy that more than one of them gives."], "rates_per_second": {"about": "At 25, 100, 250 and 400 °C, for crossing one copy of that saddle from the site that its barrier counts from, by transition-state theory with no tunnelling or recrossing. Every method takes r²SCAN+rVV10's prefactors, which treat the adatom alone, on a held slab, as a quantum harmonic oscillator. The prefactors haven't been checked against measurements, and an error of 0.1 eV in a barrier changes a rate 49-fold at 25 °C and 5.6-fold at 400 °C.", "hopping on the terrace": {"prefactor": "1.7e12, 1.7e12, 1.7e12, 1.7e12 (from vibrations of 1.9, 2.0 and 3.5 THz at the site, and 2.2 and 3.5 THz across the saddle)", "note": "The barrier is under 3 kT from 100 °C in RPBE, and from 250 °C in r²SCAN+rVV10 and PBEsol. The motion is then no longer by separate hops, and the rate is only a scale.", "r²SCAN+rVV10": "3.0e10, 6.8e10, 1.7e11, 2.9e11", "PBEsol": "2.3e10, 5.5e10, 1.5e11, 2.5e11", "RPBE": "6.1e10, 1.2e11, 2.6e11, 3.9e11", "fastest_over_slowest": "2.6, 2.2, 1.7, 1.5"}, "hopping along the step's foot": {"prefactor": "1.1e12, 1.1e12, 1.1e12, 1.1e12 (from vibrations of 1.5, 2.0 and 2.8 THz at the site, and 2.7 and 2.9 THz across the saddle)", "r²SCAN+rVV10": "2.3e4, 8.0e5, 4.6e7, 4.3e8", "PBEsol": "1.7e4, 6.4e5, 3.9e7, 3.8e8", "RPBE": "1.2e6, 1.9e7, 4.4e8, 2.5e9", "fastest_over_slowest": "70, 30, 11, 6.5"}, "descending by a hop": {"prefactor": "1.9e12, 1.9e12, 1.9e12, 1.9e12 (from vibrations of 2.0, 2.1 and 3.6 THz at the site, and 2.4 and 3.2 THz across the saddle)", "r²SCAN+rVV10": "3.9e1, 5.5e3, 1.5e6, 3.5e7", "PBEsol": "8.2e0, 1.6e3, 6.4e5, 1.8e7", "RPBE": "3.6e2, 3.2e4, 5.5e6, 9.4e7", "fastest_over_slowest": "44, 20, 8.6, 5.3"}, "descending by exchange": {"prefactor": "1.7e12, 1.7e12, 1.7e12, 1.7e12 (assumed to be that for hopping on the terrace, so these rates may be tenfold off or more)", "note": "The barrier is under 3 kT from 400 °C in r²SCAN+rVV10. The motion is then no longer by separate hops, and the rate is only a scale.", "r²SCAN+rVV10": "2.6e9, 9.6e9, 4.2e10, 9.7e10", "PBEsol": "7.5e8, 3.5e9, 2.1e10, 5.6e10", "RPBE": "1.2e9, 5.3e9, 2.8e10, 7.0e10", "fastest_over_slowest": "3.5, 2.7, 2, 1.7"}}, "sites_and_saddles_in_r²SCAN+rVV10": {"terrace site": {"nearest_neighbours_A": "1 Au at 2.72, 2 Au at 2.73", "distance_beyond_the_edge's_row_A": -3.16, "height_over_the_edge's_row_A": 2.2, "most_displaced_atom_of_the_slab": "Au, by 0.20 Å", "adatom's_Bader_charge_e": 0.58, "adatom's_Hirshfeld_moment_muB": 0.0, "change_in_the_work_function_eV": -0.34, "atoms_around_the_adatom_A": "Bi 0.00 0.00 0.00; Au 0.00 -1.41 -2.32; Au 1.63 1.20 -1.83; Au -1.62 1.20 -1.83; Au 0.00 3.49 -1.62; Au -2.92 -1.28 -2.29; Au 2.92 -1.28 -2.29"}, "saddle on the terrace": {"nearest_neighbours_A": "1 Au at 2.69, 1 Au at 2.70, 1 Au at 2.84", "distance_beyond_the_edge's_row_A": -3.81, "height_over_the_edge's_row_A": 2.22, "most_displaced_atom_of_the_slab": "Au, by 0.28 Å", "adatom's_Bader_charge_e": 0.6, "adatom's_Hirshfeld_moment_muB": 0.0, "change_in_the_work_function_eV": -0.34, "adatom's_rough_share_of_the_motion_along_the_path": 0.64, "atoms_around_the_adatom_A": "Bi 0.00 0.00 0.00; Au 1.22 -0.78 -2.27; Au -0.51 1.96 -1.79; Au -1.83 -0.65 -2.07; Au 2.46 1.68 -1.63; Au -0.37 -3.07 -2.60; Au -3.35 1.77 -1.73"}, "site at the brink": {"energy_over_the_terrace_site_eV": -0.145, "nearest_neighbours_A": "3 Au at 2.71", "distance_beyond_the_edge's_row_A": -0.63, "height_over_the_edge's_row_A": 2.08, "most_displaced_atom_of_the_slab": "Au, by 0.25 Å", "adatom's_Bader_charge_e": 0.55, "adatom's_Hirshfeld_moment_muB": 0.0, "change_in_the_work_function_eV": -0.28, "atoms_around_the_adatom_A": "Bi 0.00 0.00 0.00; Au 0.00 -1.56 -2.22; Au -1.61 1.15 -1.86; Au 1.61 1.15 -1.86; Au -2.90 -1.42 -2.20; Au 2.90 -1.42 -2.20"}, "saddle of the descent by a hop": {"energy_over_the_terrace_site_eV": 0.489, "nearest_neighbours_A": "2 Au at 2.66", "distance_beyond_the_edge's_row_A": 1.05, "height_over_the_edge's_row_A": 1.95, "most_displaced_atom_of_the_slab": "Au, by 0.20 Å", "adatom's_Bader_charge_e": 0.48, "adatom's_Hirshfeld_moment_muB": 0.61, "cell's_moment_muB": 0.66, "change_in_the_work_function_eV": -0.26, "adatom's_rough_share_of_the_motion_along_the_path": 0.94, "atoms_around_the_adatom_A": "Bi 0.00 0.00 0.00; Au -1.62 -0.67 -2.00; Au 1.62 -0.67 -2.00; Au 0.00 -3.05 -2.36; Au 0.00 0.90 -3.91; Au -2.93 -3.12 -2.38; Au 2.93 -3.12 -2.38; Au -4.41 -0.72 -2.08; Au 4.41 -0.72 -2.08"}, "saddle of the descent by exchange": {"energy_over_the_terrace_site_eV": 0.023, "nearest_neighbours_A": "1 Au at 2.72, 1 Au at 2.83, 1 Au at 2.87, 1 Au at 2.92", "distance_beyond_the_edge's_row_A": -0.19, "height_over_the_edge's_row_A": 1.2, "most_displaced_atom_of_the_slab": "Au, by 2.14 Å, with its neighbours 1 Au at 2.64, 1 Bi at 2.72, 1 Au at 2.77, 1 Au at 2.88, 1 Au at 3.01 Å", "adatom's_Bader_charge_e": 0.62, "adatom's_Hirshfeld_moment_muB": 0.0, "change_in_the_work_function_eV": -0.24, "adatom's_rough_share_of_the_motion_along_the_path": 0.33, "atoms_around_the_adatom_A": "Bi 0.00 0.00 0.00; Au 0.98 2.38 -0.88; Au -1.29 -2.06 -1.45; Au 1.63 -1.91 -1.40; Au -2.68 0.40 -1.10; Au 3.14 0.49 -1.12; Au 0.20 -0.50 -3.54; Au -1.18 2.00 -2.94"}, "site at the step's foot": {"energy_over_the_terrace_site_eV": -0.548, "nearest_neighbours_A": "1 Au at 2.85, 1 Au at 2.86, 1 Au at 2.87, 2 Au at 2.92", "distance_beyond_the_edge's_row_A": 2.55, "height_over_the_edge's_row_A": 0.14, "most_displaced_atom_of_the_slab": "Au, by 0.34 Å", "adatom's_Bader_charge_e": 0.6, "adatom's_Hirshfeld_moment_muB": 0.0, "change_in_the_work_function_eV": -0.19, "atoms_around_the_adatom_A": "Bi 0.00 0.00 0.00; Au 0.00 -0.96 -2.68; Au -1.51 -2.38 -0.51; Au 1.51 -2.38 -0.51; Au -1.49 1.56 -1.97; Au 1.49 1.56 -1.97; Au -2.94 -0.85 -2.45; Au 2.94 -0.85 -2.45"}, "saddle along the step's foot": {"energy_over_the_terrace_site_eV": -0.095, "nearest_neighbours_A": "1 Au at 2.70, 1 Au at 2.74, 2 Au at 2.96", "distance_beyond_the_edge's_row_A": 2.5, "height_over_the_edge's_row_A": 0.16, "most_displaced_atom_of_the_slab": "Au, by 0.29 Å", "adatom's_Bader_charge_e": 0.6, "adatom's_Hirshfeld_moment_muB": 0.0, "change_in_the_work_function_eV": -0.21, "adatom's_rough_share_of_the_motion_along_the_path": 0.86, "atoms_around_the_adatom_A": "Bi 0.00 0.00 0.00; Au 0.00 -2.66 -0.42; Au 0.00 1.70 -2.15; Au 1.49 -0.84 -2.42; Au -1.50 -0.84 -2.42; Au 2.90 -2.48 -0.55; Au -2.90 -2.48 -0.55; Au 2.92 1.61 -2.07; Au -2.93 1.61 -2.07"}}, "clean_surface": {"work_function_eV": {"r²SCAN+rVV10": 5.19, "PBEsol": 5.21, "RPBE": 4.96}}, "free_atom": {"moment_muB": {"r²SCAN+rVV10": 3.0, "PBEsol": 3.0, "RPBE": 3.0}}, "run_times": ["r²SCAN+rVV10 relaxation of a bulk metal in the DFT code (1 atoms): 8 s on 8 vCPUs (AMD EPYC).", "r²SCAN+rVV10 relaxation of a clean slab (96 atoms): 1,033 s on 16 vCPUs (Intel Xeon).", "search for sites and paths on the learned potential PET-MAD-S v1.6.0 (97 atoms): 589 s on 8 vCPUs (AMD EPYC).", "r²SCAN+rVV10 single points that steer the search in the DFT code, 7 runs (97 atoms): 13 to 29 s each on one H100.", "search for sites and paths on the learned potential PET-MAD-S v1.6.0, corrected to the DFT points so far, 7 runs (97 atoms): 225 to 646 s each on 8 vCPUs (AMD EPYC, Intel Xeon).", "r²SCAN+rVV10 points that settle a minimum, and its search for lower states, in the DFT code, 3 runs (97 atoms): 47 to 61 s each on one H100.", "r²SCAN+rVV10 points that settle a saddle, and its search for lower states, in the DFT code, 6 runs (97 atoms): 52 to 119 s each on one H100.", "r²SCAN+rVV10 single point of a clean slab, with the search for lower states, in the DFT code (96 atoms): 1,670 s on 16 vCPUs (Intel Xeon).", "r²SCAN+rVV10 states of a free atom in the DFT code (1 atoms): 44 s on 8 vCPUs (AMD EPYC).", "r²SCAN+rVV10 single points for the adatom's vibrations in the DFT code, 6 runs (97 atoms): 30 to 58 s each on one H100.", "PBEsol relaxation of a bulk metal in the DFT code (1 atoms): 7 s on 8 vCPUs (AMD EPYC).", "PBEsol relaxation of a clean slab, 2 runs (96 atoms): 101 to 1,015 s each on 16 vCPUs (Intel Xeon, Intel Xeon 6975P-C).", "PBEsol single point of a clean slab, with the search for lower states, in the DFT code (96 atoms): 1,478 s on 16 vCPUs (Intel Xeon).", "PBEsol states of a free atom in the DFT code (1 atoms): 13 s on 8 vCPUs (AMD EPYC).", "PBEsol points that settle a minimum, and its search for lower states, in the DFT code, 3 runs (97 atoms): 37 to 42 s each on one H100.", "PBEsol points that settle a saddle, and its search for lower states, in the DFT code, 5 runs (97 atoms): 45 to 65 s each on one H100.", "PBEsol single points that steer the search in the DFT code, 3 runs (97 atoms): 13 to 19 s each on one H100.", "RPBE relaxation of a bulk metal in the DFT code (1 atoms): 7 s on 8 vCPUs (AMD EPYC).", "RPBE relaxation of a clean slab, 2 runs (96 atoms): 78 to 1,030 s each on 16 vCPUs (AMD EPYC, Intel Xeon Platinum 8488C).", "RPBE single point of a clean slab, with the search for lower states, in the DFT code (96 atoms): 596 s on 16 vCPUs (Intel Xeon).", "RPBE states of a free atom in the DFT code (1 atoms): 14 s on 8 vCPUs (AMD EPYC).", "RPBE points that settle a minimum, and its search for lower states, in the DFT code, 3 runs (97 atoms): 35 to 45 s each on one H100.", "RPBE points that settle a saddle, and its search for lower states, in the DFT code, 5 runs (97 atoms): 54 to 59 s each on one H100."]}